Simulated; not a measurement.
{"formula": "Co3(PO4)4", "space_group": "P2_1/c", "property": "electric field gradients and quadrupole couplings", "method": {"name": "r²SCAN+U (U = 2.3 eV on Co)", "program": "dft", "known_error": "In our tests on 74 crystals, none a known magnet or with a U, 83 quadrupole couplings lay typically 10% from the measured ones, but small ones can be far off, and in four salts with nearly degenerate d orbitals Fe's Mössbauer splittings were mostly 1.6 to 3 times too large."}, "notes": ["The gradients are for atoms at rest. Vzz is the tensor's principal value of largest size. A coupling is the size of eQVzz/h, for the isotope's tabulated quadrupole moment Q (Stone, IAEA, INDC(NDS)-0833, 2021). A site's number counts its element's sites in the structure's order.", "The gradients are those of the magnetic state, whose order, uneven filling of the orbitals or slight distortion can give a site a gradient or an asymmetry that the structure's symmetry forbids. Where it makes a site's atoms differ, the largest is given. An NQR line leaves out the hyperfine field of that order, which would split it.", "The remaining notes are on the crystal's structure and ground state.", "In our tests on oxides, the gap in r²SCAN with a U missed measured ones by 0.5 eV on average, and was about as often too wide as too narrow.", "r²SCAN+U can choose the wrong magnetic order, or give one to a crystal that really has none."], "caution": "Some of these results are doubtful; see the notes after them.", "structure": {"cell": {"a": 8.049, "b": 5.093, "c": 15.728, "beta": 111.14}, "sites": [["Co", "2a", 0, 0, 0], ["Co", "4e", 0.3182, 0.1257, 0.2968], ["P", "4e", 0.029, 0.0152, 0.6453], ["P", "4e", 0.4294, 0.0801, 0.1195], ["O", "4e", 0.0409, 0.7432, 0.9221], ["O", "4e", 0.0596, 0.7222, 0.0941], ["O", "4e", 0.1117, 0.0344, 0.3116], ["O", "4e", 0.2057, 0.0736, 0.7213], ["O", "4e", 0.258, 0.112, 0.0394], ["O", "4e", 0.4017, 0.0135, 0.2088], ["O", "4e", 0.454, 0.1452, 0.8946], ["O", "4e", 0.4562, 0.6741, 0.8752]], "relaxed_in": "r²SCAN+U (U = 2.3 eV on Co)", "starting_structure": "a calculated one from the Alexandria database"}, "values": {"sites": {"Co1": {"Vzz_1e21_V_per_m2": 15.8, "asymmetry": 0.39, "Vzz_axis": "at 17° to its shortest bond (to O)", "isotope": "59Co", "quadrupole_coupling_size_MHz": 161, "highest_NQR_line_MHz": 33.9}, "Co2": {"Vzz_1e21_V_per_m2": 12.6, "asymmetry": 0.09, "Vzz_axis": "at 32° to its shortest bond (to O)", "isotope": "59Co", "quadrupole_coupling_size_MHz": 128, "highest_NQR_line_MHz": 27.3}, "P1": {"Vzz_1e21_V_per_m2": -1.45, "asymmetry": 0.52}, "P2": {"Vzz_1e21_V_per_m2": -2.46, "asymmetry": 0.19}, "O1": {"Vzz_1e21_V_per_m2": -7.69, "asymmetry": 0.96, "isotope": "17O", "quadrupole_coupling_size_MHz": 4.76, "highest_NQR_line_MHz": 1.27}, "O2": {"Vzz_1e21_V_per_m2": -9.41, "asymmetry": 0.61, "isotope": "17O", "quadrupole_coupling_size_MHz": 5.82, "highest_NQR_line_MHz": 1.64}, "O3": {"Vzz_1e21_V_per_m2": 10.0, "asymmetry": 0.2, "isotope": "17O", "quadrupole_coupling_size_MHz": 6.2, "highest_NQR_line_MHz": 1.85}, "O4": {"Vzz_1e21_V_per_m2": 8.5, "asymmetry": 0.64, "isotope": "17O", "quadrupole_coupling_size_MHz": 5.26, "highest_NQR_line_MHz": 1.48}, "O5": {"Vzz_1e21_V_per_m2": -7.5, "asymmetry": 0.93, "isotope": "17O", "quadrupole_coupling_size_MHz": 4.64, "highest_NQR_line_MHz": 1.24}, "O6": {"Vzz_1e21_V_per_m2": 9.86, "asymmetry": 0.09, "isotope": "17O", "quadrupole_coupling_size_MHz": 6.1, "highest_NQR_line_MHz": 1.83}, "O7": {"Vzz_1e21_V_per_m2": -6.96, "asymmetry": 0.51, "isotope": "17O", "quadrupole_coupling_size_MHz": 4.31, "highest_NQR_line_MHz": 1.24}, "O8": {"Vzz_1e21_V_per_m2": -11.1, "asymmetry": 0.21, "isotope": "17O", "quadrupole_coupling_size_MHz": 6.89, "highest_NQR_line_MHz": 2.05}}}, "ground_state": {"method": "r²SCAN+U", "program": "dft", "energy_above_hull_meV_per_atom": 183, "magnetic_order": "antiferromagnetic", "kind_of_order_is_decided_in_this_method": false}, "notes_on_the_results": {"notes": ["By Löwdin's projections, Co1's d orbitals hold 6.78 electrons, and dxy + dx²−y² − (dxz + dyz)/2 − dz² is +0.66, with z along the axis of Vzz; Co2's d orbitals hold 6.82 electrons, and dxy + dx²−y² − (dxz + dyz)/2 − dz² is +0.57, with z along the axis of Vzz. These counts move charge from anions to cations, so they compare only between sites with like neighbours, and to about 0.03 electron. A positive imbalance makes Vzz more positive, but uneven p orbitals, which aren't counted, often outweigh it.", "Where the asymmetry is near 1, Vzz's sign and axis say little.", "The remaining notes are on the crystal's structure and ground state.", "The electrons with a U may settle in several states, and this is the lowest that a search found in this cell."]}, "run_times": {"this_property": ["r²SCAN+U single point with electric field gradients (92 atoms, 32 k-points, spin-polarised): 7.2 min on 16 vCPUs (AMD EPYC).", "r²SCAN+U single point (92 atoms, 32 k-points, spin-polarised): 14 min on 16 vCPUs (AMD EPYC).", "Together these used 5.6 vCPU-hours."]}}